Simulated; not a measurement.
{"formula": "Gd2Te3", "space_group": "Pnma", "property": "Mössbauer parameters", "of": {"nucleus": "155Gd"}, "method": {"name": "r²SCAN+rVV10", "program": "dft", "known_error": "In our tests its isomer shifts missed 17 measured ones by 0.02 mm/s on average, of a range of 0.7."}, "notes": ["The parameters are for atoms at rest. Velocities are for the γ ray of 86.5 keV. The coupling is eQVzz, for the ground level's tabulated quadrupole moment Q of +1270 mb (Stone, IAEA, INDC(NDS)-0833, 2021). A site's number counts its element's sites in the structure's order.", "The isomer shift is against a source in SmPd₃, from the density at the nucleus by a straight line that is fitted to the measured shifts of 17 sites. Thirteen of those sites are in closely related silicides, and none is in an oxide. In our tests on three metals, Vzz was 0.4 to 1.6 times the measured one.", "Spin–orbit coupling is left out, which can move the gradients at and beside Gd and Te. In our tests it moved some heavy elements' by next to nothing, and Bi's in Bi₂Se₃ by over half.", "The gradients are those of the magnetic state, whose order, uneven filling of the orbitals or slight distortion can give a site a gradient or an asymmetry that the structure's symmetry forbids.", "The remaining notes are on the crystal's structure and ground state.", "The ground state's band edges weren't searched for again with spin–orbit coupling, so its gap with that may be too wide. The ground state's two gaps alone don't show whether spin–orbit coupling has inverted the bands.", "With spin–orbit coupling a gap in r²SCAN+rVV10 is usually too narrow, unless the bands are inverted, so it needn't be nearer the real one than the gap without.", "r²SCAN+rVV10 can choose the wrong magnetic order, or give one to a crystal that really has none."], "caution": "The crystal's structure or ground state is in some doubt; see the notes after the results.", "structure": {"cell": {"a": 12.03, "b": 4.312, "c": 11.856}, "sites": [["Gd", "4c", 0.0167, 0.25, 0.1877], ["Gd", "4c", 0.1954, 0.25, 0.4987], ["Te", "4c", 0.1184, 0.25, 0.9434], ["Te", "4c", 0.276, 0.25, 0.1961], ["Te", "4c", 0.4564, 0.25, 0.8758]], "relaxed_in": "r²SCAN+rVV10", "starting_structure": "a calculated one from the Materials Project"}, "values": {"sites": {"Gd1": {"isomer_shift_mm_per_s": 0.58, "quadrupole_coupling_mm_per_s": 2.47, "Vzz_1e21_V_per_m2": 5.6, "asymmetry": 0.4, "Vzz_axis": "along b"}, "Gd2": {"isomer_shift_mm_per_s": 0.62, "quadrupole_coupling_mm_per_s": -1.99, "Vzz_1e21_V_per_m2": -4.51, "asymmetry": 0.35, "Vzz_axis": "along b"}}, "mean_isomer_shift_mm_per_s": 0.6}, "ground_state": {"method": "r²SCAN+rVV10", "program": "dft", "energy_above_hull_meV_per_atom": 0, "magnetic_order": "antiferromagnetic", "kind_of_order_is_decided_in_this_method": false}, "notes_on_the_results": {"notes": ["No hyperfine field is given, since in our tests at Eu and Gd its contact part was 3 to 8 times the whole measured field.", "The remaining notes are on the crystal's structure and ground state.", "The magnetic order is undecided, since the lowest states are too close to rank with confidence.", "The gap depends on the order: in r²SCAN+rVV10 and on the same k-points, another state, with a net moment of 3.5 μB per formula unit, has a gap that is 0.08 eV narrower.", "In r²SCAN+rVV10, a gap as narrow as this crystal's is often half the real one, or less."]}, "run_times": {"this_property": ["r²SCAN+rVV10 single point with electric field gradients (20 atoms, 84 k-points, spin-polarised): 3.3 min on 16 vCPUs (AMD EPYC)."]}}